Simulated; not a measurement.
{"formula": "MgRu2O6", "space_group": "P-31m", "property": "Mössbauer parameters", "of": {"nucleus": "99Ru"}, "method": {"name": "r²SCAN", "program": "dft", "known_error": "In our tests its isomer shifts missed 11 measured ones by 0.06 mm/s on average, of a range of 1.9."}, "notes": ["The parameters are for atoms at rest. Velocities are for the γ ray of 89.4 keV. The coupling is eQVzz, for the excited level's tabulated quadrupole moment Q of +231 mb (Stone, IAEA, INDC(NDS)-0833, 2021).", "The hyperfine field rests on the calculated magnetic order, leaves out its orbital and dipolar parts, which can be as large, and isn't given as a value. In our tests on two oxides, with parallel spins, it was 0.9 and 2.9 times the measured one.", "The isomer shift is against Ru metal, from the density at the nucleus by a straight line that is fitted to the measured shifts of 11 sites. Four of those are complex ions, which we calculated in salts of our own choice. We haven't compared this nucleus's calculated couplings with measured ones.", "The gradients are those of the magnetic state, whose order, uneven filling of the orbitals or slight distortion can give a site a gradient or an asymmetry that the structure's symmetry forbids.", "The gradient at Ru depends on how its open d shell is filled, which spin–orbit coupling, left out here, can change. In our tests on four salts of Fe with nearly degenerate d orbitals, the splittings were mostly 1.6 to 3 times too large.", "The remaining notes are on the crystal's structure and ground state.", "r²SCAN can choose the wrong magnetic order, or give one to a crystal that really has none."], "caution": "The crystal's structure or ground state is in some doubt; see the notes after the results.", "values": {"sites": {"Ru": {"isomer_shift_mm_per_s": 0.06, "quadrupole_coupling_mm_per_s": 0.1, "Vzz_1e21_V_per_m2": 1.23, "asymmetry": 0, "Vzz_axis": "along c", "contact_hyperfine_field_T": null}}}, "structure": {"cell": {"a": 5.033, "c": 4.483}, "sites": [["Mg", "1a", 0, 0, 0], ["Ru", "2d", "1/3", "2/3", 0.5], ["O", "6k", 0.3513, 0, 0.2651]], "relaxed_in": "r²SCAN", "starting_structure": "a guess, made by putting other elements into another crystal's structure, and relaxing or resizing it with learned potentials"}, "ground_state": {"method": "r²SCAN", "program": "dft", "energy_above_hull_meV_per_atom": 50, "magnetic_order": "antiferromagnetic"}, "notes_on_the_results": {"notes": ["At Ru the calculation gives a contact hyperfine field of size 57.5 T.", "By Löwdin's projections, Ru's d orbitals hold 5.97 electrons, and dxy + dx²−y² − (dxz + dyz)/2 − dz² is −0.03, with z along the axis of Vzz. These counts move charge from anions to cations, so they compare only between sites with like neighbours, and to about 0.03 electron. A positive imbalance makes Vzz more positive, but uneven p orbitals, which aren't counted, often outweigh it.", "The remaining notes are on the crystal's structure and ground state.", "The crystal lies 50 meV per atom above another structure of this formula, one from OQMD in space group P4_2/mnm.", "Without a U, the gap in r²SCAN of a compound with moments on an open d shell can be several times too narrow.", "The ground state leaves out spin–orbit coupling, which is strong on Ru, and can change or remove the moments, and with them the order and any gap."]}, "run_times": {"this_property": ["r²SCAN single point with electric field gradients (18 atoms, 324 k-points, spin-polarised): 12 s on 16 vCPUs (AMD EPYC).", "r²SCAN single point (18 atoms, 324 k-points, spin-polarised): 14 s on 16 vCPUs (AMD EPYC).", "Together these used 6.9 vCPU-minutes."]}}